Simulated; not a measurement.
{"formula": "C9H9F3N2O3S", "space_group": "P2_1", "property": "Bader charges", "method": {"name": "r²SCAN+rVV10, with Bader's analysis of the density", "program": "our DFT code", "known_error": "In our tests on over 100 crystals, our DFT code's and VASP's mean charges of an element differed by 0.01 e in the median, and by about 0.3 e at most, in perchlorates, where our DFT code's match a calculation with all the electrons."}, "notes": ["Sites are numbered by element in the order of the structure's list, and are given only where an element's atoms differ by 0.05 e or more.", "A Bader charge is not an oxidation state: in a salt it's usually smaller, and in an alloy it also counts how the atoms share the space.", "Our own script averages the atoms' charges, and gives any maximum of the density on a bond between two like atoms of a non-metal or metalloid to those atoms.", "The remaining notes are on the crystal's structure and ground state.", "In a crystal of molecules, the gap in r²SCAN+rVV10 was typically 35 to 45% narrower than by G₀W₀ in our tests."], "values": {"mean_charges_e": {"C": 0.72, "H": 0.2, "O": -1.22, "N": -1.3, "S": 0.05, "F": -0.68}, "charges_of_unlike_sites_e": {"C1": -0.1, "C2": 0.04, "C3": 0.53, "C4": 0.25, "C5": 1.16, "C6": 0.48, "C7": 1.51, "C8": 0.6, "C9": 1.97, "H1": 0.05, "H2": 0.64, "H3": 0.09, "H4": 0.07, "H5": 0.15, "H6": 0.55, "H7": 0.07, "H8": 0.14, "H9": 0.04, "N1": -1.33, "N2": -1.27}, "mean_basin_volumes_Å3": {"C": 6.9, "H": 5.1, "O": 17.1, "N": 12.3, "S": 26.4, "F": 14.6}}, "structure": {"cell": {"a": 6.76, "b": 9.688, "c": 8.101, "beta": 99.53}, "sites": [["C", "2a", 0.0391, 0, 0.1071], ["C", "2a", 0.1698, 0.4901, 0.8457], ["C", "2a", 0.1687, 0.4786, 0.6569], ["C", "2a", 0.2464, 0.6274, 0.1085], ["C", "2a", 0.2889, 0.6109, 0.9289], ["C", "2a", 0.3147, 0.4003, 0.2478], ["C", "2a", 0.3695, 0.8587, 0.5672], ["C", "2a", 0.438, 0.3146, 0.3471], ["C", "2a", 0.4425, 0.085, 0.7028], ["H", "2a", 0.0982, 0.8984, 0.0853], ["H", "2a", 0.1198, 0.6545, 0.5321], ["H", "2a", 0.1425, 0.0536, 0.203], ["H", "2a", 0.1154, 0.3757, 0.6173], ["H", "2a", 0.1669, 0.3686, 0.1866], ["H", "2a", 0.1848, 0.0293, 0.5455], ["H", "2a", 0.2462, 0.3973, 0.9015], ["H", "2a", 0.2878, 0.7306, 0.1548], ["H", "2a", 0.3225, 0.4885, 0.6324], ["O", "2a", 0.0409, 0.5765, 0.5625], ["O", "2a", 0.2516, 0.787, 0.47], ["O", "2a", 0.3899, 0.2026, 0.7258], ["N", "2a", 0.324, 0.9923, 0.6028], ["N", "2a", 0.3709, 0.5332, 0.2231], ["S", "2a", 0.0199, 0.102, 0.9124], ["F", "2a", 0.2347, 0.7329, 0.8466], ["F", "2a", 0.3855, 0.1837, 0.3679], ["F", "2a", 0.4891, 0.5951, 0.9269]], "relaxed_in": "r²SCAN+rVV10", "starting_structure": "a measured one from the Crystallography Open Database"}, "ground_state": {"method": "r²SCAN+rVV10", "program": "our DFT code", "energy_above_hull_meV_per_atom": 269, "magnetic_order": "none"}, "notes_on_the_results": {"notes": ["The basins leave out 3% of the cell, where the density is under 0.001 electrons per bohr³.", "The remaining notes are on the crystal's structure and ground state.", "Its volume ends 5% smaller than in the measured structure from which it began. The calculation leaves out thermal and zero-point expansion."]}, "run_times": {"this_property": ["Our DFT code, r²SCAN+rVV10 single point with Bader charges (54 atoms, 80 k-points): 44 s on 16 vCPUs (AMD EPYC)."]}}